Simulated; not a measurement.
{"formula": "SrCu2(SeO3)2Cl2", "space_group": "P2_1", "property": "magnetic ground state among collinear orders", "method": {"name": "r²SCAN+U (U = 3 eV on Cu)", "program": "dft", "known_error": "It can choose the wrong order, or give one to a crystal that really has none, and on three antiferromagnets of divalent Cu in our tests, r²SCAN with a U made the strongest coupling 1.3 to 1.9 times the measured one. Its competing phases and elements may have used one too. Put on one zero, their energies agreed within 0.13 meV per atom in nine of ten, but about one magnetic run in fifty ended in another state."}, "notes": ["The moments are spins alone, and a site's is that within a sphere whose radius is about 0.4 of its atom's shortest bond.", "A label such as Cu1 counts that element's sites, in the structure's order.", "In our tests on ten oxides and oxychlorides of divalent Cu, the gap in r²SCAN with a U missed measured ones by 0.4 eV on average, and was from 1.0 too narrow to 0.4 too wide."], "caution": "Some of these results are doubtful; see the notes after them.", "values": {"magnetic_order": "ferrimagnetic", "kind_of_order_is_decided_in_this_method": true, "net_moment_μB_per_formula_unit": 0.0, "site_moments_μB": {"Cu1": 0.7, "Cu2": -0.7, "Cl2": 0.07, "O1": 0.04, "O2": -0.05, "O3": 0.07, "O4": -0.08, "O6": -0.05}, "list_of_orders": [{"order": "spins opposed in all of the Cu1–Cu2 pairs at 3.29 Å, none of the Cu2–Cu2 pairs at 4.49 Å, none of the Cu1–Cu1 pairs at 4.91 Å and none of the Cu1–Cu2 pairs at 5.63 Å", "energy_meV_per_magnetic_atom": -6.9}, {"order": "the ground state's order (spins opposed in all of the Cu1–Cu2 pairs at 3.29 Å, none of the Cu2–Cu2 pairs at 4.49 Å, none of the Cu1–Cu1 pairs at 4.91 Å and all of the Cu1–Cu2 pairs at 5.63 Å)", "energy_meV_per_magnetic_atom": -6.8}, {"order": "spins opposed in all of the Cu1–Cu2 pairs at 3.29 Å, none of the Cu2–Cu2 pairs at 4.49 Å, all of the Cu1–Cu1 pairs at 4.91 Å and all of the Cu1–Cu2 pairs at 5.63 Å", "energy_meV_per_magnetic_atom": -6.0}, {"order": "parallel spins", "energy_meV_per_magnetic_atom": 0}]}, "structure": {"cell": {"a": 7.183, "b": 7.228, "c": 8.071, "beta": 96.02}, "sites": [["Sr", "2a", 0.1261, 0, 0.0699], ["Cu", "2a", 0.3019, 0.9877, 0.5901], ["Cu", "2a", 0.3636, 0.5038, 0.0993], ["Se", "2a", 0.1278, 0.653, 0.3826], ["Se", "2a", 0.3549, 0.3593, 0.7874], ["Cl", "2a", 0.122, 0.7522, 0.7826], ["Cl", "2a", 0.4435, 0.288, 0.3724], ["O", "2a", 0.106, 0.1757, 0.614], ["O", "2a", 0.1425, 0.6244, 0.1708], ["O", "2a", 0.1887, 0.8833, 0.3842], ["O", "2a", 0.2083, 0.3357, 0.9454], ["O", "2a", 0.4385, 0.1365, 0.7669], ["O", "2a", 0.4687, 0.9414, 0.0725]], "relaxed_in": "r²SCAN+U (U = 3 eV on Cu)", "starting_structure": "a calculated one from the Materials Project"}, "ground_state": {"method": "r²SCAN+U", "program": "dft", "energy_above_hull_meV_per_atom": 0}, "notes_on_the_results": {"notes": ["By their coarse meshes of k-points, the list's energies can be several meV off.", "Its opposed Cu moments are equal, as in an antiferromagnet, and it counts as ferrimagnetic only because no symmetry relates their sites. Spins are opposed in all of the Cu1–Cu2 pairs at 3.29 Å and in none of the Cu2–Cu2 pairs at 4.49 Å.", "No state is clearly lower than this one, of those found from 19 collinear starts. The list's distances and energies, per Cu, are from rougher runs with fewer k-points, on the structure relaxed from parallel spins. With the full k-points, and relaxed only where that promised a gain, this state lies 6.8 meV per Cu below parallel spins. Relaxing this order promised next to no gain, so its structure is the one to which the parallel start relaxed. The list leaves out further states, from −5.9 up.", "The electrons with a U may settle in several states, and this is the lowest that a search found in this cell."]}}